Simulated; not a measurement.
{"formula": "Sr2PdTiO6", "space_group": "P2_1/c", "property": "refractive index and optical absorption", "method": {"name": "r²SCAN by independent particles, moved to HSE06's gap, without excitons, local fields, phonons or spin–orbit coupling", "program": "dft", "known_error": "In our tests on 54 crystals with direct gaps over 1.2 eV, it missed the refractive index measured below the gap by 3% on average, while Abbe numbers were about a quarter too high, and absorption near the edge was often only half the measured."}, "notes": ["The onsets share the error of HSE06's gap. We have no test on such crystals, and in our tests on nine compounds of Pd, Pt or Ir without moments, none an oxide, fluoride or chloride, HSE06 missed the measured gap by 0.3 eV on average, either way.", "The remaining notes are on the crystal's structure and ground state.", "In our tests on compounds of Rh, Ir, Pd, Pt or Au with oxygen or a halogen, the gap in r²SCAN was typically 30 to 50% narrower than HSE06's, which may itself be too wide."], "caution": "Some of these results are doubtful; see the notes after them.", "values": {"refractive_index_at_long_wavelengths": 2.52, "electronic_permittivity": 6.35, "refractive_index_at_589_nm": 2.77, "refractive_index_at_589_nm_by_polarisation": {"along b": 2.76, "nearly perpendicular to the bc plane": 2.77, "at 10° from c": 2.78}, "birefringence_at_long_wavelengths": 0.015, "birefringence_at_589_nm": 0.023, "abbe_number": null, "onset_of_direct_absorption_at_1_per_μm_eV": 2.46, "onset_above_band_gap_eV": 0.1, "onset_of_direct_absorption_at_10_per_μm_eV": 2.96, "direct_absorption_at_589_nm_per_μm": 0, "efficiency_of_an_ideal_solar_cell_0.5_μm_thick_by_direct_absorption_percent": 13.0}, "structure": {"cell": {"a": 5.558, "b": 5.52, "c": 9.586, "beta": 125.44}, "sites": [["Sr", "4e", 0.248, 0.0088, 0.7497], ["Pd", "2a", 0, 0, 0], ["Ti", "2d", 0.5, 0, 0.5], ["O", "4e", 0.2159, 0.2329, 0.4773], ["O", "4e", 0.2442, 0.7381, 0.477], ["O", "4e", 0.2969, 0.0015, 0.2529]], "relaxed_in": "r²SCAN", "starting_structure": "a guess, made by putting other elements into another crystal's structure, and relaxing or resizing it with learned potentials"}, "ground_state": {"method": "r²SCAN", "program": "dft", "energy_above_hull_meV_per_atom": 4, "magnetic_order": "none"}, "notes_on_the_results": {"notes": ["Every transition is moved up by 1.25 eV, which makes the least direct gap 2.37 eV, as in HSE06. That is also its band gap, to within 0.02 eV.", "The transition across r²SCAN's least direct gap, at Γ, is forbidden or nearly so: its Kane energy 2|p|²/m is under 0.01 eV. The first transition at that point whose mean Kane energy is 1 eV or more lies 0.78 eV higher.", "The polarisations' onsets lie close together: their spread, from where one reaches 1 per μm to where all do, is 0.03 eV.", "Up to 9 eV, the mean ε₂, smoothed by 0.1 eV, has peaks of 9.6 at 3.6 eV and 11 at 5.7 eV.", "The mean index rises by 0.3397 from 656 to 486 nm, for an Abbe number of 5.2, which doesn't count, since the crystal absorbs at or near those wavelengths.", "Sunlight (AM1.5G) offers 8.0 mA/cm² above the band gap of 2.36 eV, of which a film 500 nm thick on a mirror, with no reflection at its front, absorbs 6.9. With only the radiative loss of a perfect absorber with that gap, a film's efficiency would be 13.0%. That is as uncertain as the absorption near the edge.", "The shift exceeds the gap that it corrects, so the strength of the absorption near the edge is uncertain."]}, "run_times": {"this_property": ["HSE06 single point with band energies (20 atoms, 64 k-points, bands at 2 k-points): 37 s on 16 vCPUs (AMD EPYC).", "r²SCAN single point with independent-particle optics (20 atoms, 72 k-points, 36-point k-mesh for the optics, 181 bands, k·p interpolation between the k-points): 1.8 min on 4 vCPUs (AMD EPYC).", "r²SCAN single point with independent-particle optics (20 atoms, 72 k-points, 1 k-point for the optics, 66 empty bands): 31 s on 4 vCPUs (AMD EPYC).", "Together these used 19 vCPU-minutes."]}}